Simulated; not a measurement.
{"formula": "V", "space_group": "Im-3m", "property": "sound speeds, the Debye temperature, and rough estimates of the thermal conductivity", "method": {"name": "Christoffel's equation for sound, starting from the crystal as relaxed in optB88-vdW", "program": "VASP 6.6.1", "run_in": "optB88-vdW", "by_quantity": ["Debye temperature, longitudinal speed of sound, transverse speed of sound: optB88-vdW, from the elastic constants"], "in_general": "The elastic constants, from strained cells in the ground state's own method, give the speeds and the Debye temperature. Cahill's model gives the conductivity of a glass, and Slack's formula a rough one for the crystal, with no scattering calculated and the anharmonicity guessed from Poisson's ratio. In our test on 51 measured crystals, with r²SCAN's elastic constants, Slack's was typically off by a factor of 2.6, either way. The ground state's own program gives the stresses. Our own scripts fit the elastic constants to them, and apply the published formulas."}, "structure": {"cell": {"a": 2.984}, "sites": [["V", "2a", 0, 0, 0]], "relaxed_in": "optB88-vdW", "starting_structure": "a measured one from the Crystallography Open Database"}, "values": {"longitudinal_sound_speed_of_a_polycrystal_in_km/s": 5.78, "shear_sound_speed_of_a_polycrystal_in_km/s": 1.77, "Debye_mean_of_the_sound_speeds_in_km/s": 1.8, "highest_sound_speed_in_any_direction_in_km/s": 6.46, "lowest_sound_speed_in_any_direction_in_km/s": 1.09, "acoustic_impedance_of_a_polycrystal_in_MRayl": 36.8, "Debye_temperature_from_the_elastic_constants_in_K": 227, "least_lattice_thermal_conductivity_at_300_K_by_Cahill's_model_in_W/(m_K)": 0.8, "lattice_thermal_conductivity_at_300_K_by_Slack's_formula_in_W/(m_K)": null}, "notes_on_the_results": {"notes": ["Sound, from the elastic constants by VASP's optB88-vdW: in a polycrystal 5.78 km/s lengthwise and 1.77 in shear, from a bulk modulus of 186 GPa, a shear modulus of 20.1 GPa and a density of 6.37 g/cm³. Its acoustic impedance is 36.8 MRayl.", "The three waves' speeds in km/s are 6.46, 1.09 and 1.09 along a. Over all directions they range from 1.09 to 6.46.", "Debye temperature: 227 K, from a mean speed of 1.80 km/s, which is over the single crystal's directions and weights the slowest waves most.", "Cahill's model gives 0.80 W/(m K) at 300 K for the conductivity that its lattice would have as a glass, which is roughly the least that it could have.", "In optB88-vdW it is a metal, whose electrons carry and scatter heat, so Slack's estimate is left out."]}, "run_times": {"this_calculation": ["The learned potential PET-OMat, finite-difference Hessian to precondition DFT's relaxation, 2 runs (1 atom): 1 s each on 4 vCPUs (AMD EPYC).", "VASP, optB88-vdW relaxation in a fixed cell for the elastic constants, 2 runs (1 atom, 31×31×31 k-mesh, 1 step): 84 s to 2.2 min each on 16 vCPUs.", "Together these used 58 vCPU-minutes."]}}